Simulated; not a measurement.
{"formula": "Tl4MoF7", "space_group": "C2/m", "property": "magnetic ground state among collinear orders", "method": {"name": "r²SCAN+U (U = 2.7 eV on Mo)", "program": "dft", "known_error": "On oxides and halides with a U in our tests, it told rightly whether a magnet has a net moment or is an antiferromagnet in 158 of 184, missed measured ordered moments by 0.3 μB on average, and gave an order to 10 of 11 that really have none. Its competing phases and elements may have used any of our builds. Put on one zero, their energies agreed within 0.13 meV per atom in nine of ten, but about one magnetic run in fifty ended in another state."}, "notes": ["The moments are spins alone, and a site's is that within a sphere whose radius is about 0.4 of its atom's shortest bond. That holds only a third to three quarters of a 4d or 5d ion's spin.", "A label such as F2 counts that element's sites, in the structure's order.", "The values with spin–orbit coupling rest on a further run, with no atom moved and the spins started along c. All the others leave it out.", "The gap in r²SCAN+U may be too narrow, but a U on Mo or W can also open a gap in a crystal that is really a metal."], "caution": "Some of these results are doubtful; see the notes after them.", "structure": {"cell": {"a": 12.715, "b": 4.171, "c": 10.876, "beta": 120.93}, "sites": [["Tl", "4i", 0.1865, 0, 0.7959], ["Tl", "4i", 0.4041, 0, 0.5962], ["Mo", "2a", 0, 0, 0], ["F", "2b", 0, 0.5, 0], ["F", "4i", 0.0543, 0, 0.2128], ["F", "4i", 0.1817, 0, 0.0546], ["F", "4i", 0.2065, 0, 0.5695]], "relaxed_in": "r²SCAN+U (U = 2.7 eV on Mo)", "starting_structure": "a calculated one from the Alexandria database"}, "values": {"magnetic_order": "antiferromagnetic", "kind_of_order_is_decided_in_this_method": true, "net_moment_μB_per_formula_unit": 0.0, "site_moments_μB": {"Mo": [1.73, -1.73], "F2": [0.04, -0.04]}, "with_spin_orbit": {"sizes_of_spin_moments_μB": {"Mo": 1.72}}, "without_it_on_the_same_k_points": {"sizes_of_spin_moments_μB": {"Mo": 1.73}}, "list_of_orders": [{"order": "the ground state's order (spins opposed in all of the Mo–Mo pairs at 4.18 Å, half at 6.69 Å and half at 9.58 Å)", "energy_meV_per_magnetic_atom": -24}, {"order": "spins opposed in none of the Mo–Mo pairs at 4.18 Å, none at 6.69 Å and all at 9.58 Å", "energy_meV_per_magnetic_atom": 0.0}, {"order": "parallel spins", "energy_meV_per_magnetic_atom": 0}, {"order": "spins opposed in none of the Mo–Mo pairs at 4.18 Å, all at 6.69 Å and all at 9.58 Å", "energy_meV_per_magnetic_atom": 0.0}]}, "ground_state": {"method": "r²SCAN+U", "program": "dft", "energy_above_hull_meV_per_atom": 32}, "notes_on_the_results": {"notes": ["By their coarse meshes of k-points, the list's energies can be several meV off.", "Spins are opposed in all of the Mo–Mo pairs at 4.17 Å. The spins form alternating (1 1 −1) layers, 3.9 Å apart. The pairs that F bridges at over 140° are Mo–F–Mo at 4.17 Å (180°), all opposed.", "This is the lowest state found from six collinear starts. The list's distances and energies, per Mo, are from rougher runs with fewer k-points, on the structure relaxed from parallel spins. With the two compared states relaxed and with the full k-points, this state lies 24 meV per Mo below parallel spins. The list leaves out further states, from 0.0 up."]}}